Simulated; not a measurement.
{"formula": "Pt3In2", "space_group": "P6_3/mmc", "property": "surface energy and work function", "of": {"face": "(1 0 -1 1)", "termination": "PtIn, with Pt3In2 at 0.78 Å beneath it as cut"}, "method": {"name": "r²SCAN on a slab", "program": "dft", "known_error": "In our r²SCAN tests, work functions were 0.2 eV too low on average and up to 0.7 (37 faces of 16 crystals), and five elements' mean surface energies within 21% of measurement; compounds' are untested."}, "notes": ["The surface stress is rough: in our test on one face of a metal, it went from 0.8 to 1.9 N/m with the mesh and the thickness.", "The cut breaks 17.0 Pt–In (2.73 to 2.89 Å), 12.2 Pt–Pt (2.79 to 2.98 Å) and 2.4 In–In (3.24 Å) bonds per nm², for the two new faces together.", "The slab is bare and stoichiometric. A learned potential (PET-OMat) chose its cut and starting positions, from which r²SCAN relaxed it. A reconstruction may have been missed, and no other thickness was tried.", "The values leave out spin–orbit coupling."], "values": {"surface_energy_J_per_m2": 1.27, "work_function_eV": 4.63, "tensile_surface_stress_averaged_over_directions_N_per_m": 0.9, "outer_atoms_move_out_from_slab_middle_A": {"In": -0.11, "Pt": -0.28}}, "structure": {"cell": {"a": 5.612, "c": 13.825}, "sites": [["Pt", "12k", 0.1657, 0.3314, 0.0905], ["In", "2b", 0, 0, 0.25], ["In", "2c", "1/3", "2/3", 0.25], ["In", "4f", "1/3", "2/3", 0.5823]], "relaxed_in": "r²SCAN", "starting_structure": "a calculated one from the Materials Project", "slab": {"atoms": 60, "thickness_A": 13.8, "surface_cell": {"a": 5.61, "b": 14.92, "gamma": 79.2}}}, "ground_state": {"method": "r²SCAN", "program": "dft", "energy_above_hull_meV_per_atom": 0, "magnetic_order": "none"}, "run_times": {"this_property": ["The learned potential PET-OMat, first guess at the structure, which DFT may not use (20 atoms): 14 s on 4 vCPUs (AMD EPYC).", "The learned potential PET-OMat, screening and relaxations of candidate slabs, 4 runs: from 33 s (at most 112 atoms, 1 face) to 3.4 min (at most 112 atoms, 11 faces) on 16 vCPUs, summing to 5.5 min.", "r²SCAN relaxation in a fixed cell, 4 runs (cell with vacuum): from 12 s (20 atoms, 49 k-points, 4 steps) to 1.8 min (60 atoms, 21 k-points, 4 steps) on 16 vCPUs (AMD EPYC), summing to 4.5 min.", "r²SCAN single point, 7 runs: from 14 s (20 atoms, 500 k-points) to 2.1 min (60 atoms, 40 k-points, cell with vacuum) on 16 vCPUs (AMD EPYC), summing to 8.6 min.", "Together these used 5.0 vCPU-hours.", "These runs were for 4 cuts of its faces together."]}}